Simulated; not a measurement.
{"formula": "CaAu2Zn", "space_group": "Pnma", "property": "orbital make-up of the electronic states", "method": {"name": "r²SCAN, with Löwdin's projections of the states", "program": "our DFT code", "known_error": "In our tests on 61 crystals, our DFT code and VASP agreed within 0.05 eV on a centre and 1 point on a share nine times in ten, but another choice of orbitals often changes a share by 10 to 60% of itself, and typically moves a centre by 0.1 eV, or by 0.3 for an early metal's d and 0.7 for a metal's p."}, "notes": ["Our DFT code projects the states on free atoms' orbitals, made orthogonal by Löwdin's method, and our own script averages over energy, so counts and shares are approximate.", "A shell's centre is the mean energy of the middle 80% of its filled states, over all its element's atoms, and its marks are the means around their 10% and 90% points. Its count includes its share of the bonds, so a formally empty shell has one too.", "In our tests against measurement (in arXiv:1505.05245 and arXiv:2007.11150), r²SCAN put the d states of Zn and Cd 1.6 to 3.2 eV too high.", "Energies are from the Fermi level, and states are counted down to −12 eV, or −17 for Zn 3d. A shell may have gaps between its marks, so its centre is a mean and needn't be a level. Weight in a distant band can pull a mark far out, and the centre too.", "Densities of states are of both spins, and are converged to about 5%, except beside narrow peaks and in dips. Those at the Fermi level are averaged over about 0.1 eV, so beside a steep edge they take in its tail.", "The empty d shell of Ca is projected on for the shares, and not for the counts.", "The d shell of Ca is wide enough to take in part of the neighbours' states, so its weight at the Fermi level can be too high.", "These states are calculated without spin–orbit coupling, which would split Au 5d."], "caution": "Some of these results are doubtful; see the notes after them.", "values": {"filled_shells": {"Au 5d": {"electrons_per_atom": 9.8, "centre_eV": -4.82, "lower_mark_eV": -6.1, "upper_mark_eV": -3.6}, "Zn 3d": {"electrons_per_atom": 10.0, "centre_eV": -7.64, "lower_mark_eV": -7.8, "upper_mark_eV": -6.8}}, "states_at_the_fermi_level_per_eV_per_atom": 0.36, "mean_states_per_eV_per_atom_in_ranges_from_the_fermi_level": {"−1.5 to 0 eV": 0.27, "−0.3 to 0 eV": 0.3, "0 to 0.3 eV": 0.45, "0 to 1.5 eV": 0.47}, "shares_at_the_fermi_level_percent": {"Ca 3d": 25, "Au 5d": 7, "the rest": 68}, "states_at_the_fermi_level_per_eV_per_atom_of_its_element": {"Ca 3d": 0.35, "Au 5d": 0.05, "Zn 3d": 0.005}}, "structure": {"cell": {"a": 7.055, "b": 4.484, "c": 10.233}, "sites": [["Ca", "4c", 0.2331, 0.25, 0.1686], ["Au", "4c", 0.0657, 0.25, 0.8533], ["Au", "4c", 0.2385, 0.25, 0.4661], ["Zn", "4c", 0.4378, 0.25, 0.884]], "relaxed_in": "r²SCAN", "starting_structure": "a calculated one from the Open Quantum Materials Database"}, "ground_state": {"method": "r²SCAN", "program": "our DFT code", "energy_above_hull_meV_per_atom": 0, "magnetic_order": "none"}, "notes_on_the_results": {"notes": ["Within 1.5 eV of the Fermi level the density of states, per eV and atom and averaged over about 0.1 eV, is highest (0.54) at +1.20 eV. Within 1.5 eV of the Fermi level it is lowest (0.22) at −0.55 eV.", "The rest of the states lies in shells that aren't named, such as most elements' outer s, or in no orbital, as between the atoms. At the Fermi level it is so large that the named shells are a poor description. Most metals' empty p shells aren't projected on, so their neighbours' counts and shares take in part of that weight."]}, "run_times": {"this_property": ["Our DFT code, r²SCAN single point with density of states, 2 runs (16 atoms, 160 k-points, 1,050-point k-mesh for the density of states): 62 to 71 s each on 16 vCPUs (AMD EPYC).", "Of these, the runs added for the analysis of the shells (methods run: r²SCAN) used 17 vCPU-minutes.", "Of these, the runs added for the analysis of the Fermi level (methods run: r²SCAN) used 19 vCPU-minutes.", "A calculation may also rest on runs that weren't added for it."]}}